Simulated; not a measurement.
{"property": "hyperfine couplings of a paramagnetic defect, as ESR and ENDOR would see them", "host": "monoclinic HfO₂", "formula": "HfO2", "defect": "Al on a site of Hf next to Al on a site of Hf", "symbol": "Al_Hf–Al_Hf", "charge": -1, "spin_S": "1/2", "method": "Every coupling is calculated by DFT, and not measured, in the plane-wave PAW program VASP 6.6.1 (a patched build), with the tensors as in Szász, Hornos, Marsman and Gali (Phys. Rev. B 88, 075202). Each is under its method's name: the screened hybrid HSE06; DD-PBE0, an unscreened hybrid with a share of 1/ε∞ = 0.22 of exact exchange (with ε∞ from r²SCAN in our DFT code); the meta-GGA r²SCAN; or the GGA PBEsol. With less exact exchange a trapped carrier tends to spread further. The cell has 144 sites, on r²SCAN's lattice from our DFT code, with the Γ point alone, a cutoff of 400 eV and the PAW files Al_GW, Hf_sv and O. The starting structure and the spin came from an earlier search over sites, shapes and spins, in r²SCAN and HSE06 in our DFT code. HSE06 relaxed it at that spin, aiming at forces under 0.05 eV/Å. Each method was then made self-consistent at that one structure and spin, from HSE06's orbitals. The contact term includes VASP's perturbative term for the core's polarisation at O, which VASP finds with a GGA's potential in every method. It leaves out the frozen core's polarisation at Al and Hf. No quadrupole coupling is given for Hf, as the field gradient there depends too much on the PAW file or on spin–orbit coupling. The calculation is scalar-relativistic, with no spin–orbit coupling, and so has no g shift and no orbital term. It has no vibrations either. Nuclear spins, moments and abundances are from EasySpin's table, after Stone (IAEA INDC(NDS)-0658 and 0650).", "lab_check": "For nuclei other than transition-metal guests' own, the method passed its check against 73 measured couplings of 45 centres: HSE06's median error in a coupling's size was 7%, with 65 within 30%. DD-PBE0's was 7%, r²SCAN's 10% and PBEsol's 19%. HSE06's median error in 16 measured quadrupole couplings' sizes was 8%, and 58 of 71 centres had the point group of their source's model. Signs weren't checked, and many of the measured values were read from abstracts or from others' tables. Another 8 measured centres have no finished calculation.", "known_error": "In tests in HSE06 on a few centres, the largest coupling of the atom with the most spin changed by up to 7% in a cell twice as large (5 centres, in SiC, AlN, Si₃N₄ and HfO₂), by up to 3% with a higher cutoff and finer grids (9 centres), and by under 1% when relaxed further (10). In the first two of those tests, weaker couplings changed by up to 11% and 6%. All of those were at the Γ point. For five more centres in smaller cells of InGaZnO₄, In₂O₃ and ZnO, three of them at a mean-value point, the higher cutoff and finer grids changed none by over 4%. In narrower gaps the spin reaches further, and the errors are larger: for Se⁺ in Si, in PBEsol, 512 sites on a mesh changed the nearest Si's coupling by about 20%, and a weaker one by over a factor of two. Each PAW file was tested on a few small radicals or free ions, against all-electron X2C in PySCF in the same functional, with the coupling's operator by our own code. Each isotope below has VASP's error in a for the worst test with s-like spin, and for the worst with pure p or d spin, whose a comes from polarisation alone, where there was such a test. Those errors are percentages of the all-electron HSE06 value, and a positive one lies on the side away from zero. With p or d spin, much of r²SCAN's and PBEsol's difference from HSE06 in a is this error in the core's treatment, so b and the atoms' spins compare the functionals more fairly. The field gradients weren't tested in that way. Quadrupole couplings of B, Zn, Ga, Ge and In may be somewhat off. Searching 61 defects again, with three times the random moves, found a lower state at 7 of their 183 stable charges (4%).", "definitions": "Couplings are for H = S·A·I, with the state's whole spin S, and include the sign of the isotope's magnetic moment. The isotropic part a is the contact term. The axial part b is half of the dipolar principal value of largest size, so an axial tensor has a + 2b along its axis and a − b across it. At g = 2, 28.0 MHz splits a line by 1 mT. Vzz is the electric field gradient's principal value of largest size, and η is |Vxx − Vyy|/|Vzz|. In the methods other than HSE06, b and Vzz are from the principal values whose axes lie nearest to HSE06's. An atom's spin is the net spin, in electrons, of all the space that is nearer to it than to any other atom, so a vacancy's is shared among its neighbours. The parts by angular momentum are those within its PAW sphere, which misses much of a diffuse orbital and can take in some of a neighbour's. Places are in Å from the defect's middle. They and the axes are in the Cartesian frame of the primitive cell below. A small v is a vacancy.", "notes": ["In the search this charge was never the lowest, at any Fermi level in the gap, so it would be seen only out of equilibrium, as after light or irradiation.", "The quadrupole coupling of Al may be somewhat too small, through its PAW file."], "structure_in_HSE06": {"in_words": "One Al lies on a 7-fold site of Hf, with 5 O at 1.84 to 2.25 Å. One Al lies 0.35 Å from a 7-fold site of Hf, with 6 O at 1.87 to 2.03 Å. Those two atoms are 3.98 Å apart.", "atoms_as_element_x_y_z_spin": ["Al 0.22 -1.19 -1.58 -0.01", "Al -0.22 1.19 1.58 -0.01", "O 1.30 0.23 -2.08 0.00", "O -1.15 -0.41 -0.61 0.19", "O 1.70 -2.16 -0.97 0.01", "O 1.38 2.13 1.67 0.01", "O -0.48 -2.55 -2.68 0.00", "O 0.76 -0.27 0.82 0.75", "O 0.45 0.41 3.24 0.03", "O -1.31 2.53 2.54 0.00", "O -0.95 2.22 0.03 0.00", "O -1.75 -0.02 2.16 0.00", "O -1.00 -0.07 -3.10 0.00", "O -1.01 -2.92 -0.04 0.00"]}, "spin_on_all_atoms_by_element": {"HSE06": {"Al": -0.01, "Hf": -0.01, "O": 1.02}, "DD-PBE0": {"Al": -0.01, "Hf": -0.01, "O": 1.02}, "r²SCAN": {"Al": -0.01, "Hf": -0.01, "O": 1.02}, "PBEsol": {"Al": -0.01, "Hf": 0.0, "O": 1.01}}, "isotopes": {"²⁷Al": {"I": "5/2", "γ/2π_MHz/T": 11.103, "Q_barn": 0.1466, "natural_abundance_percent": 100.0, "tests_on_radicals": {"with s-like spin": {"all_electron_a_in_HSE06_MHz": 640, "VASP's_error_percent": {"HSE06": -1, "r²SCAN": -5, "PBEsol": 0}}, "with pure p spin": {"all_electron_a_in_HSE06_MHz": -118, "VASP's_error_percent": {"HSE06": 4, "r²SCAN": 11, "PBEsol": -4}}, "VASP's_error_in_b_in_HSE06_percent": 0}}, "¹⁷O": {"I": "5/2", "γ/2π_MHz/T": -5.774, "Q_barn": -0.0256, "natural_abundance_percent": 0.038, "tests_on_radicals": {"with s-like spin": {"all_electron_a_in_HSE06_MHz": -275, "VASP's_error_percent": {"HSE06": 3, "r²SCAN": 15, "PBEsol": 6}}, "with pure p spin": {"all_electron_a_in_HSE06_MHz": -58.8, "VASP's_error_percent": {"HSE06": 5, "r²SCAN": 69, "PBEsol": 19}}, "VASP's_error_in_b_in_HSE06_percent": 2}}, "¹⁷⁷Hf": {"I": "7/2", "γ/2π_MHz/T": 1.728, "Q_barn": 3.37, "natural_abundance_percent": 18.6, "tests_on_radicals": {"with pure d spin": "none", "with s-like spin": {"all_electron_a_in_HSE06_MHz": 511, "VASP's_error_percent": {"HSE06": 10, "r²SCAN": 10, "PBEsol": 12}}, "VASP's_error_in_b_in_HSE06_percent": -7}}}, "about_the_shells": "No symmetry was imposed on the runs. The approximate point group has those of the crystal's operations that keep the nearby atoms within 0.07 Å (0.2 Å in a flexible network, if its bonds match), and the main spins and their couplings within 15%, in HSE06 or on a mesh if one was run. Spins and tensors are averaged over it, since the supercell and its k-point often have less symmetry than the defect. Where they split like nuclei by more than that, the group found is too low. A shell is the nuclei of one element that lie about as far from the defect's middle and whose principal values match within about 5% of the largest, by symmetry or by chance. Its values are their mean, and its place, neighbours and axis are those of one of them. Only the defect's own atoms, those with the most spin and the most strongly coupled are given, and none that lies nearly as close to the defect's image in the next cell. The values are for one frozen structure, whose spin can be gathered on fewer atoms than ESR finds. A real centre that hops or tunnels between like distortions shows their average, and one on another of the host's sites may differ.", "approximate_point_group": "C1", "shells": [{"nucleus": "²⁷Al", "count": 1, "role": "the defect's own", "place_Å": "-0.22 1.19 1.58", "from_the_nearest_atom_with_the_most_spin_Å": 1.92, "neighbours": "6 O at 1.87 to 2.03 Å", "spin_on_each_atom": {"HSE06": -0.007, "DD-PBE0": -0.007, "r²SCAN": -0.007, "PBEsol": -0.006}, "spin_in_its_sphere_in_HSE06": {"s": -0.002, "p": -0.004, "d": -0.001}, "isotropic_a_MHz": {"HSE06": -20.6, "DD-PBE0": -20.2, "r²SCAN": -19.8, "PBEsol": -18.5}, "axial_b_MHz": {"HSE06": 1.05, "DD-PBE0": 1.03, "r²SCAN": 0.85, "PBEsol": 0.79}, "principal_values_in_HSE06_MHz": [-21.8, -21.5, -18.5], "axis_of_b_in_HSE06": "-0.59 0.74 0.32", "quadrupole_coupling_eQVzz/h_MHz": {"HSE06": 3.56, "DD-PBE0": 3.55, "r²SCAN": 3.36, "PBEsol": 3.49}, "η_in_HSE06": 0.26}, {"nucleus": "²⁷Al", "count": 1, "role": "the defect's own", "place_Å": "0.22 -1.19 -1.58", "from_the_nearest_atom_with_the_most_spin_Å": 2.62, "neighbours": "4 O at 1.84 to 1.88 Å", "spin_on_each_atom": {"HSE06": -0.007, "DD-PBE0": -0.007, "r²SCAN": -0.006, "PBEsol": -0.004}, "spin_in_its_sphere_in_HSE06": {"s": -0.002, "p": -0.003, "d": -0.001}, "isotropic_a_MHz": {"HSE06": -12.8, "DD-PBE0": -12.6, "r²SCAN": -13.1, "PBEsol": -12.0}, "axial_b_MHz": {"HSE06": 0.32, "DD-PBE0": 0.34, "r²SCAN": 0.36, "PBEsol": 0.47}, "principal_values_in_HSE06_MHz": [-13.4, -13.0, -12.2], "axis_of_b_in_HSE06": "-0.12 0.49 0.86", "quadrupole_coupling_eQVzz/h_MHz": {"HSE06": 10.0, "DD-PBE0": 9.99, "r²SCAN": 9.65, "PBEsol": 9.79}, "η_in_HSE06": 0.23}, {"nucleus": "¹⁷O", "count": 1, "role": "the one with the most spin in HSE06", "place_Å": "0.76 -0.27 0.82", "neighbours": "1 Al at 1.92 Å and 1 Hf at 2.18 Å", "spin_on_each_atom": {"HSE06": 0.752, "DD-PBE0": 0.737, "r²SCAN": 0.689, "PBEsol": 0.594}, "spin_in_its_sphere_in_HSE06": {"s": 0.013, "p": 0.619}, "isotropic_a_MHz": {"HSE06": -59.7, "DD-PBE0": -56.9, "r²SCAN": -98.4, "PBEsol": -36.5}, "core's_part_of_a_in_HSE06_MHz": 98.4, "axial_b_MHz": {"HSE06": -115, "DD-PBE0": -113, "r²SCAN": -106, "PBEsol": -89.4}, "principal_values_in_HSE06_MHz": [-290, 55.7, 54.6], "axis_of_b_in_HSE06": "0.61 0.29 0.74", "quadrupole_coupling_eQVzz/h_MHz": {"HSE06": -12.8, "DD-PBE0": -12.5, "r²SCAN": -11.4, "PBEsol": -9.32}, "η_in_HSE06": 0.49}, {"nucleus": "¹⁷O", "count": 1, "place_Å": "-1.15 -0.41 -0.61", "from_the_nearest_atom_with_the_most_spin_Å": 2.38, "neighbours": "1 Al at 1.85 Å and 2 Hf at 2.17 to 2.20 Å", "spin_on_each_atom": {"HSE06": 0.187, "DD-PBE0": 0.195, "r²SCAN": 0.218, "PBEsol": 0.251}, "spin_in_its_sphere_in_HSE06": {"s": 0.007, "p": 0.164}, "isotropic_a_MHz": {"HSE06": -43.6, "DD-PBE0": -41.9, "r²SCAN": -52.3, "PBEsol": -32.8}, "core's_part_of_a_in_HSE06_MHz": 26.7, "axial_b_MHz": {"HSE06": -31.7, "DD-PBE0": -32.9, "r²SCAN": -36.0, "PBEsol": -39.3}, "principal_values_in_HSE06_MHz": [-107, -12.0, -11.7], "axis_of_b_in_HSE06": "0.75 0.16 0.64", "quadrupole_coupling_eQVzz/h_MHz": {"HSE06": -2.72, "DD-PBE0": -2.75, "r²SCAN": -2.78, "PBEsol": -2.82}, "η_in_HSE06": 0.56}, {"nucleus": "¹⁷O", "count": 1, "place_Å": "0.45 0.41 3.24", "from_the_nearest_atom_with_the_most_spin_Å": 2.54, "neighbours": "1 Al at 1.95 Å and 2 Hf at 2.01 to 2.03 Å", "spin_on_each_atom": {"HSE06": 0.033, "DD-PBE0": 0.034, "r²SCAN": 0.041, "PBEsol": 0.051}, "spin_in_its_sphere_in_HSE06": {"s": 0.001, "p": 0.029}, "isotropic_a_MHz": {"HSE06": -6.12, "DD-PBE0": -5.89, "r²SCAN": -7.86, "PBEsol": -4.34}, "core's_part_of_a_in_HSE06_MHz": 4.83, "axial_b_MHz": {"HSE06": -6.1, "DD-PBE0": -6.26, "r²SCAN": -7.32, "PBEsol": -8.37}, "principal_values_in_HSE06_MHz": [-18.3, -0.1, 0.04], "axis_of_b_in_HSE06": "-0.27 0.36 0.89", "quadrupole_coupling_eQVzz/h_MHz": {"HSE06": -0.78, "DD-PBE0": -0.74, "r²SCAN": -0.63, "PBEsol": -0.58}, "η_in_HSE06": 0.2}, {"nucleus": "¹⁷⁷Hf", "count": 1, "place_Å": "-2.35 -1.58 0.82", "from_the_nearest_atom_with_the_most_spin_Å": 3.38, "neighbours": "7 O at 2.09 to 2.24 Å", "spin_on_each_atom": {"HSE06": -0.003, "DD-PBE0": -0.003, "r²SCAN": -0.003, "PBEsol": -0.002}, "spin_in_its_sphere_in_HSE06": {"d": -0.002}, "isotropic_a_MHz": {"HSE06": -4.45, "DD-PBE0": -4.48, "r²SCAN": -5.37, "PBEsol": -5.48}, "axial_b_MHz": {"HSE06": -0.18, "DD-PBE0": -0.18, "r²SCAN": -0.23, "PBEsol": -0.24}, "principal_values_in_HSE06_MHz": [-4.81, -4.34, -4.2], "axis_of_b_in_HSE06": "0.53 0.66 -0.53"}, {"nucleus": "¹⁷⁷Hf", "count": 1, "place_Å": "2.51 -1.58 0.85", "from_the_nearest_atom_with_the_most_spin_Å": 2.18, "neighbours": "7 O at 2.02 to 2.32 Å", "spin_on_each_atom": {"HSE06": -0.004, "DD-PBE0": -0.004, "r²SCAN": -0.005, "PBEsol": -0.003}, "spin_in_its_sphere_in_HSE06": {"d": -0.006}, "isotropic_a_MHz": {"HSE06": -1.62, "DD-PBE0": -1.18, "r²SCAN": -2.48, "PBEsol": 0.42}, "axial_b_MHz": {"HSE06": 1.38, "DD-PBE0": 1.39, "r²SCAN": 1.29, "PBEsol": 1.39}, "principal_values_in_HSE06_MHz": [-3.3, -2.7, 1.14], "axis_of_b_in_HSE06": "0.76 -0.62 -0.18"}, {"nucleus": "¹⁷⁷Hf", "count": 1, "place_Å": "2.97 -3.70 -1.72", "from_the_nearest_atom_with_the_most_spin_Å": 4.81, "neighbours": "7 O at 2.03 to 2.32 Å", "spin_on_each_atom": {"HSE06": 0.0, "DD-PBE0": 0.0, "r²SCAN": 0.001, "PBEsol": 0.001}, "isotropic_a_MHz": {"HSE06": 1.37, "DD-PBE0": 1.47, "r²SCAN": 1.78, "PBEsol": 2.14}, "axial_b_MHz": {"HSE06": 0.26, "DD-PBE0": 0.27, "r²SCAN": 0.28, "PBEsol": 0.33}, "principal_values_in_HSE06_MHz": [1.89, 1.13, 1.1], "axis_of_b_in_HSE06": "-0.69 0.70 0.20"}], "agreement_between_methods": {"about": "Each is against HSE06. The overlap is 1 − Σ|s − s′|/Σ(|s| + |s′|) over all atoms, and is 1 where their spins are the same. The counts and the mean are over the shells above that have a principal value of 5 MHz or more in HSE06, and the mean is of the changes' sizes, in the principal value whose axis lies nearest to that of HSE06's largest. DD-PBE0 has nearly HSE06's share of exact exchange in this host, so their agreement is little test.", "DD-PBE0": {"overlap_of_the_atoms'_spins": 0.99, "shells_with_the_same_sign_of_a": "5 of 5", "same_strongest_shell": true, "mean_change_in_the_largest_principal_value_percent": 1}, "r²SCAN": {"overlap_of_the_atoms'_spins": 0.94, "shells_with_the_same_sign_of_a": "5 of 5", "same_strongest_shell": true, "mean_change_in_the_largest_principal_value_percent": 11}, "PBEsol": {"overlap_of_the_atoms'_spins": 0.85, "shells_with_the_same_sign_of_a": "5 of 5", "same_strongest_shell": true, "mean_change_in_the_largest_principal_value_percent": 12}}, "host_crystal": {"space_group": "P2_1/c", "primitive_cell_Å": ["5.1136 0.0000 -0.0068", "0.0000 5.1816 0.0000", "-0.8647 0.0000 5.2237"], "supercell_matrix": [[-1, 2, -1], [1, 2, 1], [2, -1, -1]], "nearest_image_Å": 12.4}, "run_times": ["a rough start in PBEsol or PBEsol+U, an HSE06 relaxation, and the couplings in HSE06 and then in the three other methods, in VASP (144 atoms): 8,836 s on 16 vCPUs (AMD EPYC)."]}